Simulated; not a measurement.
{"formula": "Pd15AgSn4", "space_group": "P4/mmm", "property": "optical response and colour of a metal", "method": {"name": "r²SCAN", "program": "dft", "known_error": "In our tests on 21 metals, its reflectance near 633 nm missed the measured one by 4 percentage points in the median, but by 19 to 28 in copper, TiN and AuAl₂, and in an earlier test by 38 in VN."}, "notes": ["The spectrum is that of independent particles, without local fields or spin–orbit coupling. The free electrons' damping isn't calculated, but taken as 0.1 eV. The transitions between bands are smeared by 0.1 eV, and their lifetimes, which would smooth peaks and dips, are left out.", "A reflectance is a flat surface's at normal incidence, and the colour is that of its mirror reflection in daylight. They and ε are means over polarisations. The film is free-standing and has that mean ε, and the sunlight is AM1.5G. The sphere is far smaller than the wavelength, and a value for a range is a mean over photon energy.", "The lowest plasmon is taken as the first energy at which ε₁ rises through zero with an ε₂ under 2, or under 5 if that zero is sharp."], "values": {"unscreened_plasma_energy_of_free_electrons_eV": 2.56, "least_unscreened_plasma_energy_over_polarisations_eV": 1.94, "polarisation_of_plasmon_and_onset": "across c", "lowest_plasmon_eV": null, "interband_onset_eV": null, "reflectance_percent": {"450 nm": 61, "550 nm": 66, "633 nm": 64, "650 nm": 64}, "permittivity_at_633_nm": {"ε1": -7.8, "ε2": 28}, "interband_ε2": {"0.5 eV": 84, "0.75 eV": 54, "1 eV": 55, "1.25 eV": 49, "1.5 eV": 36, "2 eV": 27, "3 eV": 11, "5 eV": 5.5}, "plasmonic_quality_−ε1/ε2_at_633_nm": 0.28, "colour_CIELAB": {"L*": 85, "a*": -2, "b*": 4, "C*": 4}, "sunlight_absorbed_by_an_opaque_piece_percent": 35, "daylight_through_a_10_nm_film_percent": 18, "width_of_hyperbolic_range_eV": 0.0, "absorption_of_a_small_sphere_in_water_um2_per_um3": {"400 to 700 nm": 15, "700 to 1350 nm": 3.5}, "mean_interband_ε2_from_800_to_2500_nm": 53}, "structure": {"cell": {"a": 4.005, "c": 19.849}, "sites": [["Pd", "1a", 0, 0, 0], ["Pd", "2e", 0, 0.5, 0.5], ["Pd", "2g", 0, 0, 0.1998], ["Pd", "2g", 0, 0, 0.3995], ["Pd", "4i", 0, 0.5, 0.0998], ["Pd", "4i", 0, 0.5, 0.2988], ["Ag", "1c", 0.5, 0.5, 0], ["Sn", "2h", 0.5, 0.5, 0.1963], ["Sn", "2h", 0.5, 0.5, 0.399]], "relaxed_in": "r²SCAN", "starting_structure": "a calculated one from the Alexandria database"}, "ground_state": {"method": "r²SCAN", "program": "dft", "energy_above_hull_meV_per_atom": 19, "magnetic_order": "none"}, "notes_on_the_results": {"notes": ["The free electrons' plasma energy is 2.56 eV (2.8 across c and 1.9 along c). The plasmon is given for light polarised across c, where the crystal conducts best. That polarisation's ε₁ first rises through zero at 0.59 eV, but with an ε₂ of 61 that is too damped to count as a plasmon. That polarisation has no plasmon up to 24 eV.", "For light polarised across c, the ε₂ of the transitions between bands is already over 1 at 0.3 eV, the lowest energy that is looked at, so no onset is given.", "The absorption of a small sphere of it in water has no strong, clear peak between 0.5 and 5 eV, but rises to 82 μm² per μm³ by 5 eV. The sphere's plasmon needs ε₁ near −3.5 and a small ε₂.", "From 0.96 eV to 1.20 eV, ε₁ is negative for one polarisation and positive for another, and that is the widest of several such stretches. But to count as hyperbolic it has to be larger in size than ε₂ in both, and no such range is 0.05 eV wide. Within that stretch it comes nearest at 1.04 eV, where ε is 6.2 + 51i across c and −6.3 + 57i along c."]}, "run_times": {"this_property": ["r²SCAN single point with independent-particle optics (20 atoms, 256 k-points, 128-point k-mesh for the optics, 345 bands, k·p interpolation between the k-points): 68 s on 16 vCPUs (AMD EPYC)."]}}